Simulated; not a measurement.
{"formula": "Ag2MgSiS4", "space_group": "I-4", "property": "point defect", "of": {"defect": "S vacancy"}, "method": {"name": "HSE06 supercell at one k-point, with the atoms held where r²SCAN left them after a search in PBEsol, and corrected for its size", "program": "VASP 6.6.1, with our DFT code for the band gap and the permittivities, and pydefect 0.10.1 for the correction", "known_error": "Seven anion vacancies' levels were 0.5 eV from measured ones on average."}, "notes": ["Charges from +2 to −2 were calculated, in a supercell of 48 atoms whose images lie 10.5 Å apart. There, at one mean-value k-point, away from Γ, VASP relaxed 13 defect structures with PBEsol, and then, with r²SCAN, the best at each charge that the defect held. A relaxation stops, often at its first step in the second functional, once it is predicted to gain under 4 meV more in the first or 8 meV in the second, and that gain is counted. One that runs out of steps may have up to 50 meV left. The size correction (after Kumagai and Oba) uses a static permittivity of 7.3 to 7.9 by axis.", "Only the nearest neighbours are listed, so longer bonds may be left out.", "The remaining notes are on the crystal's structure and ground state.", "r²SCAN puts Cu's and Ag's filled d levels too high, so such a compound's gap is typically 0.6 to 1.1 eV too narrow, and can close."], "caution": "Some of these results are doubtful; see the notes after them.", "values": {"host_band_gap_eV": 2.93, "stable_charges": [2, 0, -1], "transition_levels": [{"charges": "+2/0", "above_valence_band_eV": 0.84, "below_conduction_band_eV": 2.09}, {"charges": "0/-1", "above_valence_band_eV": 2.64, "below_conduction_band_eV": 0.29}]}, "structure": {"cell": {"a": 5.714, "c": 10.617}, "sites": [["Ag", "2a", 0, 0, 0], ["Ag", "2c", 0, 0.5, 0.25], ["Mg", "2b", 0, 0, 0.5], ["Si", "2d", 0, 0.5, 0.75], ["S", "8g", 0.2088, 0.276, 0.6348]], "relaxed_in": "r²SCAN", "starting_structure": "a calculated one from the Alexandria database"}, "ground_state": {"method": "r²SCAN", "program": "our DFT code", "energy_above_hull_meV_per_atom": 6, "magnetic_order": "none"}, "notes_on_the_results": {"notes": ["VASP then ran HSE06 on five of the defect's structures and on the perfect cell, with the atoms held. Those are the states that were stable in r²SCAN or might become so, and the hybrid hasn't tested any other charge. The valence-band top is the perfect cell's highest level, moved by r²SCAN's step from its k-point to the true top, and the gap of 2.9 eV is HSE06's by our DFT code.", "As the Fermi level rises through the gap, the defect's charge goes from +2 to 0, then −1. (+2/0) lies 0.84 eV above the valence-band top and 2.09 eV below the conduction-band bottom. It takes more than one electron at once (negative U), and there the charge +1 lies 0.44 eV higher. (0/−1) lies 2.64 eV above the valence-band top and 0.29 eV below the conduction-band bottom.", "Counting from the valence-band top, the study from r²SCAN's energies, in the same gap, has (+2/0) at 0.79 eV; (0/−1) at 2.56 eV.", "At a charge of +2, its nearest Si (at first 2.14 Å away) moves about 0.8 Å outwards, its nearest Mg (at first 2.44 Å away) moves about 0.9 Å outwards, and its 2 nearest Ag (at first 2.54 to 2.60 Å away) move about 0.65 Å outwards. At a charge of 0, one Ag atom nearby moves 1.4 Å towards the site, and then has 1 Si at 2.55 Å, 2 S at 2.73 to 3.03 Å, 1 Mg at 2.94 Å and 1 Ag at 3.09 Å. At a charge of −1, with one unpaired electron and 56% of the atoms' spin on two Ag and one Si, one Ag atom nearby moves 1.4 Å towards the site, and then has 1 Si at 2.51 Å, 1 Ag at 2.73 Å, 1 Mg at 2.85 Å and 1 S at 2.96 Å.", "HSE06 often makes so wide a gap too narrow, by a few tenths of an eV or, in the widest, by over 2 eV, so levels may lie further from one edge or both than is given, and one just inside the true gap may be missed."]}, "run_times": {"this_property": ["Our DFT code, r²SCAN single point (8 atoms, 4×4×4 k-mesh): 7 s on 4 vCPUs (Intel Xeon).", "Our DFT code, HSE06 single point with band energies (8 atoms, 4×4×4 k-mesh, bands at 1 k-point): 26 s on 16 vCPUs (Intel Xeon).", "Our DFT code, r²SCAN single point with band energies (8 atoms, 5×5×5 k-mesh, bands at 4 k-points): 6 s on 4 vCPUs (Intel Xeon).", "Our DFT code, r²SCAN DFPT Γ-point phonons, permittivity and Born charges with their ground state (8 atoms, 5×5×5 k-mesh, further k-points of its own for the field's response): 38 s on 16 vCPUs (Intel Xeon).", "pydefect, finite-size charge corrections, 18 runs: 2 to 3 s each on 4 vCPUs (AMD EPYC), summing to 42 s.", "Its runs, timed or not, include those on the perfect crystal, and the semilocal search for the defect's structures."]}}